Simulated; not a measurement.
{"formula": "TaNb2B4", "space_group": "Immm", "property": "surface energy and work function", "of": {"face": "(1 0 1)", "termination": "B, with Nb at 0.37 Å beneath it as cut"}, "method": {"name": "r²SCAN on a slab", "program": "dft", "known_error": "In our r²SCAN tests, work functions were 0.2 eV too low on average and up to 0.7 (37 faces of 16 crystals), and five elements' mean surface energies within 21% of measurement; compounds' are untested."}, "notes": ["The surface stress is rough: in our test on one face of a metal, it went from 0.8 to 1.9 N/m with the mesh and the thickness.", "The slab is bare and stoichiometric. A learned potential (PET-OMat) chose its cut and starting positions, from which r²SCAN relaxed it. A reconstruction may have been missed, and no other thickness was tried.", "The values leave out spin–orbit coupling."], "values": {"surface_energy_J_per_m2": 3.38, "work_function_eV": 4.22, "tensile_surface_stress_averaged_over_directions_N_per_m": 3.3, "outer_atoms_move_out_from_slab_middle_A": {"B": -0.15}}, "structure": {"cell": {"a": 3.141, "b": 3.292, "c": 14.081}, "sites": [["Ta", "2a", 0, 0, 0], ["Nb", "4j", 0.5, 0, 0.1849], ["B", "4i", 0, 0, 0.436], ["B", "4j", 0.5, 0, 0.3683]], "relaxed_in": "r²SCAN", "starting_structure": "a calculated one from the Open Quantum Materials Database", "slab": {"atoms": 28, "thickness_A": 12.3, "surface_cell": {"a": 3.29, "b": 7.4, "gamma": 102.9}}}, "ground_state": {"method": "r²SCAN", "program": "dft", "energy_above_hull_meV_per_atom": 15, "magnetic_order": "none"}, "notes_on_the_results": {"notes": ["The cut breaks 16.8 Nb–B (2.40 Å), 16.8 Nb–Nb (2.92 to 3.14 Å), 16.8 Ta–B (2.45 Å), 12.6 B–B (1.80 to 1.84 Å), 8.4 Ta–Nb (3.04 Å) and 4.2 Ta–Ta (3.14 Å) bonds per nm², for the two new faces together."]}, "run_times": {"this_property": ["The learned potential PET-OMat, first guess at the structure, which DFT may not use (7 atoms): 7 s on 4 vCPUs (Intel Xeon).", "The learned potential PET-OMat, screening and relaxations of candidate slabs, 3 runs (at most 112 atoms): from 36 s (1 face) to 2.5 min (14 faces) on 16 vCPUs (AMD EPYC), summing to 4.0 min.", "r²SCAN relaxation in a fixed cell (14 atoms, 132 k-points, cell with vacuum, 5 steps): 18 s on 4 vCPUs (AMD EPYC 9R45).", "r²SCAN single point, 2 runs: 75 s (14 atoms, 306 k-points, cell with vacuum) and 2.5 min (7 atoms, 3,060 k-points) on 4 vCPUs (AMD EPYC 7R43).", "r²SCAN relaxation in a fixed cell, 4 runs (cell with vacuum): from 13 s (28 atoms, 55 k-points, 5 steps) to 76 s (56 atoms, 36 k-points, 8 steps) on 16 vCPUs, summing to 3.8 min.", "r²SCAN single point, 7 runs: from 24 s (7 atoms, 3,024 k-points) to 79 s (56 atoms, 72 k-points, cell with vacuum) on 16 vCPUs (Intel Xeon), summing to 6.3 min.", "Together these used 4.0 vCPU-hours.", "These runs were for 5 cuts of its faces together."]}}